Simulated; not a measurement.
{"formula": "Ag2Cr3TaS8", "space_group": "P2/m", "property": "effective masses", "method": {"name": "r²SCAN without spin–orbit coupling or phonons, as the bare bands' conductivity masses, averaged over each edge's carriers at 300 K", "program": "The DFT code and BoltzTraP2 26.3.1", "known_error": "We have no test on magnets, whose masses depend strongly on the functional."}, "notes": ["A carrier's mass is the harmonic mean over directions.", "The distance to the next band is the least at one k-point, among the states within 0.1 eV of the edge.", "Spin–orbit coupling on its heavy atoms can change the masses markedly.", "The moments are held in their order, which a real crystal may have lost at 300 K. Another order, even of nearly the same energy, can halve or double a heavy mass.", "The remaining notes are on the crystal's structure and ground state.", "r²SCAN can choose the wrong magnetic order, or give one to a crystal that really has none."], "caution": "Some of these results are doubtful; see the notes after them.", "structure": {"cell": {"a": 6.023, "b": 6.927, "c": 6.454, "beta": 90.78}, "sites": [["Ag", "2i", 0, 0.2242, 0], ["Cr", "1g", 0.5, 0, 0.5], ["Cr", "2k", 0, 0.2535, 0.5], ["Ta", "1h", 0.5, 0.5, 0.5], ["S", "2m", 0.1702, 0, 0.7003], ["S", "2n", 0.1708, 0.5, 0.7207], ["S", "4o", 0.3295, 0.2473, 0.2868]], "relaxed_in": "r²SCAN", "starting_structure": "a calculated one from the Materials Project"}, "values": {"electron_mass_mₑ": 0.99, "electron_masses_by_direction_mₑ": {"along b": 0.41, "at 21° from [101]": 2.3, "at 22° from a": 5.9}, "electron_density_of_states_mass_mₑ": 1.7, "effective_density_of_conduction_states_at_300_K_per_cm3": 5.6e+19, "distance_to_the_next_conduction_band_of_its_spin_eV": 0.17, "hole_mass_mₑ": 0.72, "hole_masses_by_direction_mₑ": {"at 17° from the normal to the bc plane": 0.34, "at 17° from c": 1.1, "along b": 2.9}, "hole_density_of_states_mass_mₑ": 1.0, "effective_density_of_valence_states_at_300_K_per_cm3": 2.7e+19, "distance_to_the_next_valence_band_of_its_spin_eV": 0.03}, "ground_state": {"method": "r²SCAN", "program": "dft", "energy_above_hull_meV_per_atom": 17, "magnetic_order": "antiferromagnetic"}, "notes_on_the_results": {"notes": ["HSE06 puts a band edge in another valley, so the masses may differ from these.", "The magnetic cell is twice as large as the crystal's primitive cell. That folds the bands, so the next band can be the same one, brought from another wavevector.", "The remaining notes are on the crystal's structure and ground state.", "The crystal lies 17 meV per atom above another structure of this formula, one from the Materials Project in space group Pmna.", "Without a U, the gap in r²SCAN of a compound with moments on an open d shell can be several times too narrow."]}, "run_times": {"this_property": ["r²SCAN single point with band energies, 8 runs (28 atoms, 72 k-points, spin-polarised): from 52 s (bands at 273 k-points) to 3.5 min (bands at 253 k-points) on 16 vCPUs, summing to 11 min.", "BoltzTraP2, band interpolation and Boltzmann transport (28 atoms, 16 bands, 654 irreducible k-points): 20 s on 4 vCPUs (AMD EPYC).", "Together these used 3.0 vCPU-hours."]}}